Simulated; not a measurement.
{"formula": "Cs5PtSb2", "space_group": "R-3m", "property": "electric field gradients and quadrupole couplings", "method": {"name": "r²SCAN+rVV10", "program": "dft", "known_error": "These runs use the DFT code's usual PAW data, as the ground state did."}, "notes": ["The gradients are for atoms at rest. Vzz is the tensor's principal value of largest size. A coupling is the size of eQVzz/h, for the isotope's tabulated quadrupole moment Q (Stone, IAEA, INDC(NDS)-0833, 2021). A site's number counts its element's sites in the structure's order.", "Spin–orbit coupling is left out, which can move the gradients at and beside Pt and Sb. In our tests it moved some heavy elements' by next to nothing, and Bi's in Bi₂Se₃ by over half.", "We haven't compared a gradient at Pt with measurement, so the known error doesn't cover it.", "The gradients are those of the magnetic state, whose order, uneven filling of the orbitals or slight distortion can give a site a gradient or an asymmetry that the structure's symmetry forbids. Where it makes a site's atoms differ, the largest is given. An NQR line leaves out the hyperfine field of that order, which would split it.", "The remaining notes are on the crystal's structure and ground state.", "r²SCAN+rVV10 can give a metal moments that are too large, or that the real one lacks, and can choose the wrong order."], "caution": "Some of these results are doubtful; see the notes after them.", "structure": {"cell": {"a": 6.338, "c": 29.467}, "sites": [["Cs", "3a", 0, 0, 0], ["Cs", "6c", 0, 0, 0.1429], ["Cs", "6c", 0, 0, 0.2807], ["Pt", "3b", 0, 0, 0.5], ["Sb", "6c", 0, 0, 0.4124]], "relaxed_in": "r²SCAN+rVV10", "starting_structure": "a calculated one from the Open Quantum Materials Database"}, "values": {"sites": {"Cs1": {"Vzz_1e21_V_per_m2": -0.01}, "Cs2": {"Vzz_1e21_V_per_m2": 10.4, "asymmetry": 0.0, "isotope": "133Cs", "quadrupole_coupling_size_MHz": 0.864, "highest_NQR_line_MHz": 0.185}, "Cs3": {"Vzz_1e21_V_per_m2": 4.45, "asymmetry": 0.0, "isotope": "133Cs", "quadrupole_coupling_size_MHz": 0.369, "highest_NQR_line_MHz": 0.079}, "Pt": {"Vzz_1e21_V_per_m2": -35.7, "asymmetry": 0.0, "Vzz_axis": "along c (towards a neighbouring Sb)"}, "Sb": {"Vzz_1e21_V_per_m2": -7.45, "asymmetry": 0.0, "isotope": "121Sb", "quadrupole_coupling_size_MHz": 97.8, "highest_NQR_line_MHz": 29.3}}}, "ground_state": {"method": "r²SCAN+rVV10", "program": "dft", "energy_above_hull_meV_per_atom": 15, "magnetic_order": "ferromagnetic", "kind_of_order_is_decided_in_this_method": false}, "notes_on_the_results": {"notes": ["By Löwdin's projections in the DFT code, Pt's d orbitals hold 9.13 electrons, and dxy + dx²−y² − (dxz + dyz)/2 − dz² is +0.32, with z along the axis of Vzz. These counts move charge from anions to cations, so they compare only between sites with like neighbours, and to about 0.03 electron. A positive imbalance makes Vzz more positive, but uneven p orbitals, which aren't counted, often outweigh it.", "The gradient at Pt is what is left of large parts that cancel.", "At Cs1, Cs2, Cs3 and Sb, a coarser mesh of k-points may change the gradient by up to a quarter, or by 0.04 × 10²¹ V/m² where it is small.", "At Cs1 the asymmetry comes out as 0.00, and 133Cs's coupling and highest NQR line as 0.0011 and 0.0002 MHz. Only Vzz is given as a value, and it shows only that the gradient is near zero, since in a metal so small a one may be mostly the k-mesh's noise.", "The remaining notes are on the crystal's structure and ground state.", "The magnetic order is undecided, since the lowest states are too close to rank with confidence.", "Spin–orbit coupling takes the ground state's density of states at the Fermi level from 0.56 to 0.27 per eV per atom. So large a change may come from a sharp peak, and is then unreliable."]}, "run_times": {"this_property": ["r²SCAN+rVV10 single point with electric field gradients (8 atoms, 1,323 k-points, spin-polarised): 1.8 min on 16 vCPUs (Intel Xeon).", "r²SCAN+rVV10 single point with electric field gradients on a coarser k-mesh as a check (8 atoms, 675 k-points, spin-polarised): 1.8 min on 4 vCPUs (Intel Xeon).", "r²SCAN+rVV10 single point (8 atoms, 256 k-points, spin-polarised): 32 s on 16 vCPUs (Intel Xeon).", "Together these used 44 vCPU-minutes."]}}